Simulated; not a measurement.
{"formula": "Tl2Ag2MnO6", "space_group": "C2/m", "property": "Bader charges", "method": {"name": "r²SCAN, with Bader's analysis of the density", "program": "our DFT code", "known_error": "In our tests on over 100 crystals, our DFT code's and VASP's mean charges of an element differed by 0.01 e in the median, and by about 0.3 e at most, in perchlorates, where our DFT code's match a calculation with all the electrons."}, "notes": ["A Bader charge is not an oxidation state: in a salt it's usually smaller, and in an alloy it also counts how the atoms share the space.", "Our own script averages the atoms' charges, and gives any maximum of the density on a bond between two like atoms of a non-metal or metalloid to those atoms.", "The values leave out spin–orbit coupling.", "The remaining notes are on the crystal's structure and ground state.", "r²SCAN can choose the wrong magnetic order, or give one to a crystal that really has none."], "caution": "The crystal's structure or ground state is in some doubt; see the notes after the results.", "structure": {"cell": {"a": 5.652, "b": 9.726, "c": 6.146, "beta": 92.02}, "sites": [["Tl", "4g", 0, 0.3364, 0], ["Ag", "4h", 0, 0.1499, 0.5], ["Mn", "2a", 0, 0, 0], ["O", "4i", 0.2904, 0, 0.163], ["O", "8j", 0.1267, 0.1452, 0.8242]], "relaxed_in": "r²SCAN", "starting_structure": "a calculated one from the Alexandria database"}, "values": {"mean_charges_e": {"Tl": 1.57, "Ag": 0.6, "Mn": 1.98, "O": -1.06}, "mean_basin_volumes_Å3": {"Tl": 16.4, "Ag": 23.8, "Mn": 6.8, "O": 13.2}}, "ground_state": {"method": "r²SCAN", "program": "our DFT code", "energy_above_hull_meV_per_atom": 73, "magnetic_order": "antiferromagnetic"}, "notes_on_the_results": {"notes": ["The remaining notes are on the crystal's structure and ground state.", "A non-collinear magnetic order, of which none was calculated, is likely to be lower.", "Without a U, the gap in r²SCAN of a compound with moments on an open d shell can be several times too narrow."]}, "run_times": {"this_property": ["Our DFT code, r²SCAN single point with Bader charges (22 atoms, 120 k-points, spin-polarised): 90 s on 16 vCPUs (Intel Xeon)."]}}